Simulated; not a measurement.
{"formula": "Nb2O3", "space_group": "C2/c", "property": "relaxed structure and formation energy", "method": {"name": "r²SCAN", "program": "dft", "known_error": "On oxides and halides in our tests, it missed measured formation enthalpies by 0.07 eV per atom and volumes by 1% on average. Its competing phases and elements may have used any of our builds. Put on one zero, their energies agreed within 0.13 meV per atom in nine of ten, but about one magnetic run in fifty ended in another state."}, "notes": ["A learned potential took the relaxation's first steps, and DFT finished it. No distortion of lower symmetry was looked for, except any that an order of spins or orbitals brings, so the crystal may be unstable against one.", "The hull is built from a list of measured and predicted phases of these elements, in the same method. Most of those were relaxed by a learned potential and then loosely by DFT, which in a few left the potential's cell as it was.", "In our tests the cohesive energies of 22 transition metals missed by 0.4 eV per atom on average, and a compound carries its elements' errors in proportion.", "The states at the Fermi level are averaged over about 0.1 eV.", "A label such as O1 counts that element's sites, in the structure's order.", "The formation energy is relative to bcc Nb and O₂ molecules."], "values": {"formation_energy_eV_per_atom": -2.547, "energy_above_hull_meV_per_atom": 39, "cohesive_energy_eV_per_atom": 6.82, "band_gap_eV": 0.0, "states_at_fermi_level_per_eV_per_atom": 0.22, "unenhanced_sommerfeld_coefficient_mJ_per_K2_per_mol_of_atoms": 0.52, "density_g_per_cm3": 6.87, "volume_Å3_per_atom": 11.3, "magnetic_order": "none", "dimensions_of_bonding": 3, "is_polar": false, "nearest_neighbours_Å": {"Nb–O": 2.06}, "neighbours": {"Nb": "6 O at 2.06 to 2.25 Å and 2 Nb at 2.62 Å [NbO₆ octahedron, angles 76 to 115°]", "O1": "4 Nb (2 at 2.06 and 2 at 2.21 Å)", "O2": "4 Nb at 2.09 to 2.25 Å"}, "lowest_mixture_of_other_formulas": [{"formula": "NbO2", "space_group": "I4_1/a", "share_of_atoms": 0.6, "formation_energy_eV_per_atom": -2.793, "structure_is_from": "the Materials Project"}, {"formula": "NbO", "space_group": "Pm-3m", "share_of_atoms": 0.4, "formation_energy_eV_per_atom": -2.218, "structure_is_from": "the Materials Project"}], "energy_above_that_mixture_meV_per_atom": 16}, "structure": {"cell": {"a": 9.343, "b": 5.236, "c": 5.179, "beta": 116.91}, "sites": [["Nb", "8f", 0.0833, 0.2096, 0.032], ["O", "4e", 0, 0.4497, 0.25], ["O", "8f", 0.1802, 0.1351, 0.74]], "relaxed_in": "r²SCAN", "before_relaxation": {"source": "a calculated one from the Alexandria database", "space_group": "C2/c", "cell": {"a": 9.408, "b": 5.303, "c": 5.278, "beta": 116.81}, "sites": [["Nb", "8f", 0.0832, 0.21, 0.0326], ["O", "4e", 0, 0.4498, 0.25], ["O", "8f", 0.1791, 0.1349, 0.7394]]}}, "notes_on_the_results": {"notes": ["Through its 6 O, Nb shares a face with 1 Nb, edges with 3 Nb, and corners with 9 Nb (Nb–O–Nb 105 to 148°).", "The crystal lies 39 meV per atom above another structure of this formula, one built by analogy with a form of TiNb₃O₆, in space group R-3. That structure has a formation energy of −2.586 eV per atom and 13.7 Å³ per atom, and is listed with 20 atoms in its primitive cell. On its own mesh of k-points, that structure's gap is 0.2 eV in r²SCAN (a full calculation, which looks between those k-points, may find it up to 1 eV narrower, or closed).", "The relaxed crystal is itself among the listed phases, one built by analogy with a form of V₂O₃.", "No lower state came from starting with parallel or opposed spins.", "It has no gap, as the valence and conduction bands overlap, by at least 0.34 eV."]}, "run_times": {"relaxation_and_ground_state": ["The learned potential PET-MAD, first guess at the structure, which DFT may not use (10 atoms): 9 s on 4 vCPUs (Intel Xeon).", "r²SCAN single point, 7 runs (10 atoms): from 6 s (162 k-points, light settings) to 18 s (162 k-points, spin-polarised, light settings) on 4 vCPUs (AMD EPYC), summing to 76 s.", "r²SCAN single point, 4 runs: from 4 s (10 atoms, 162 k-points, spin-polarised, light settings) to 8 s (10 atoms, 800 k-points) on 16 vCPUs (AMD EPYC), summing to 24 s.", "r²SCAN relaxation (10 atoms, 336 k-points, 8 steps): 8 s on 16 vCPUs (AMD EPYC).", "r²SCAN single point with band energies, 3 runs (10 atoms, 448 k-points): from 7 s (bands at 68 k-points) to 23 s (bands at 1,920 k-points) on 16 vCPUs (AMD EPYC), summing to 42 s.", "r²SCAN single point with band energies (10 atoms, 448 k-points, bands at 17 k-points): 13 s on 4 vCPUs (AMD EPYC).", "Together these used 26 vCPU-minutes."]}}